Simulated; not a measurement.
{"series": "on α-cristobalite SiO₂(101) with 4.9 single silanols per nm²: first MMe₃ binds at O–H and loses Me as CH₄; and in this step N₂O puts one oxygen into the grafted atom's bond to Me", "what_changes": "the central atom M", "about": "These values are gathered from the members' own records, and the series may have further members that aren't given here. A pair of members is compared in the methods that have both. The methods disagree on it if two put it in opposite orders, each by more than any stated margin, and it's otherwise too close to tell if one is within that margin. Signs are counted likewise. A percentage is null where the mean size is within the margin. Agreement between methods doesn't show that they're right.", "quantities": [{"quantity": "the barrier from the lowest earlier minimum on the surface to the saddle, in eV", "methods_and_checks": [{"for": ["Ga"], "about": "Plane-wave PAW DFT on slabs in VASP 6.6.1, with no zero-point terms. A learned potential proposed the structures, r²SCAN+rVV10 converged them, and any other method is a single point on those. This sort of step hasn't been checked against measurements. Where 17 of our saddles' energies from the gas were set against experiments, mostly for small molecules on silicon and metals, r²SCAN+rVV10 was off by 0.38 eV on average (70% of their mean size), and too low in 16. On the same structures the error was 0.30 eV (55%) in rev-vdW-DF2, 0.28 eV (51%) in RPBE. These checks, and any counts of repeated searches, are from calculations in our DFT code, another code. On our DFT code's structures for 81 cases, VASP's barriers and energies differed from that code's by a mean 0.016 eV in r²SCAN+rVV10 (1.4% of their mean size), by 0.009 eV or less in HSE06-D3(BJ) and RPBE (under 1%), and by 0.031 eV in rev-vdW-DF2 (3%). In the 38 quickest of 64 cases that were repeated whole, r²SCAN+rVV10's values differed by a median 0.013 eV (1%). But three of those searches ended with another path or site, and had values up to fourfold, or 1.5 eV, apart. RPBE has no dispersion term, so can put a state that dispersion binds, as it does a large adsorbed molecule, far too high. The methods' agreement is therefore also counted without it. A value “on a cluster” is a hybrid's on the slab, corrected to the named method on a cluster that is cut from it, and so isn't independent of that hybrid's."}, {"for": ["In"], "about": "Plane-wave PAW DFT on slabs in VASP 6.6.1, with no zero-point terms. A learned potential proposed the structures, r²SCAN+rVV10 converged them, and any other method is a single point on those. This sort of step hasn't been checked against measurements. Where 17 of our saddles' energies from the gas were set against experiments, mostly for small molecules on silicon and metals, r²SCAN+rVV10 was off by 0.38 eV on average (70% of their mean size), and too low in 16. On the same structures the error was 0.30 eV (55%) in rev-vdW-DF2, 0.28 eV (51%) in RPBE. These checks, and any counts of repeated searches, are from calculations in our DFT code, another code. On our DFT code's structures for 81 cases, VASP's barriers and energies differed from that code's by a mean 0.016 eV in r²SCAN+rVV10 (1.4% of their mean size), by 0.009 eV or less in HSE06-D3(BJ) and RPBE (under 1%), and by 0.031 eV in rev-vdW-DF2 (3%). In the 38 quickest of 64 cases that were repeated whole, r²SCAN+rVV10's values differed by a median 0.013 eV (1%). But three of those searches ended with another path or site, and had values up to fourfold, or 1.5 eV, apart. RPBE has no dispersion term, so can put a state that dispersion binds, as it does a large adsorbed molecule, far too high. The methods' agreement is therefore also counted without it."}], "members": [{"member": "Ga", "r²SCAN+rVV10": 2.02, "CCSD(T) on a cluster": 2.11, "HSE06-D3(BJ)": 2.31, "rev-vdW-DF2": 1.89, "RPBE": 2.08, "ωB97M-V on a cluster": 2.19}, {"member": "In", "r²SCAN+rVV10": 2.02, "HSE06-D3(BJ)": 2.3, "rev-vdW-DF2": 1.89, "RPBE": 2.0}], "agreement": {"margin": 0.03, "all methods but CCSD(T) on a cluster and RPBE and ωB97M-V on a cluster": {"on_each_member's_sign": {"agree": 2, "disagree": 0}, "on_each_pair's_order": {"agree": 0, "disagree": 0, "too_close_to_tell": 1}}, "all methods": {"on_each_member's_sign": {"agree": 2, "disagree": 0}, "on_each_pair's_order": {"agree": 0, "disagree": 0, "too_close_to_tell": 1}}, "HSE06-D3(BJ) against r²SCAN+rVV10": {"on_each_member's_sign": {"agree": 2, "disagree": 0}, "on_each_pair's_order": {"agree": 0, "disagree": 0, "too_close_to_tell": 1}, "mean_difference": 0.285, "mean_absolute_difference_as_percent_of_the_mean_size": 14.1, "mean_absolute_difference_in_changes_between_members_as_percent_of_their_mean_size": null}, "rev-vdW-DF2 against r²SCAN+rVV10": {"on_each_member's_sign": {"agree": 2, "disagree": 0}, "on_each_pair's_order": {"agree": 0, "disagree": 0, "too_close_to_tell": 1}, "mean_difference": -0.13, "mean_absolute_difference_as_percent_of_the_mean_size": 6.4, "mean_absolute_difference_in_changes_between_members_as_percent_of_their_mean_size": null}, "RPBE against r²SCAN+rVV10": {"on_each_member's_sign": {"agree": 2, "disagree": 0}, "on_each_pair's_order": {"agree": 0, "disagree": 0, "too_close_to_tell": 1}, "mean_difference": 0.02, "mean_absolute_difference_as_percent_of_the_mean_size": 2.0, "mean_absolute_difference_in_changes_between_members_as_percent_of_their_mean_size": null}}}, {"quantity": "the largest rise on the whole way from the reactants to the products, any desorption included, in eV", "methods_and_checks": [{"for": ["Ga"], "about": "Plane-wave PAW DFT on slabs in VASP 6.6.1, with no zero-point terms. A learned potential proposed the structures, r²SCAN+rVV10 converged them, and any other method is a single point on those. This sort of step hasn't been checked against measurements. Where 17 of our saddles' energies from the gas were set against experiments, mostly for small molecules on silicon and metals, r²SCAN+rVV10 was off by 0.38 eV on average (70% of their mean size), and too low in 16. On the same structures the error was 0.30 eV (55%) in rev-vdW-DF2, 0.28 eV (51%) in RPBE. These checks, and any counts of repeated searches, are from calculations in our DFT code, another code. On our DFT code's structures for 81 cases, VASP's barriers and energies differed from that code's by a mean 0.016 eV in r²SCAN+rVV10 (1.4% of their mean size), by 0.009 eV or less in HSE06-D3(BJ) and RPBE (under 1%), and by 0.031 eV in rev-vdW-DF2 (3%). In the 38 quickest of 64 cases that were repeated whole, r²SCAN+rVV10's values differed by a median 0.013 eV (1%). But three of those searches ended with another path or site, and had values up to fourfold, or 1.5 eV, apart. RPBE has no dispersion term, so can put a state that dispersion binds, as it does a large adsorbed molecule, far too high. The methods' agreement is therefore also counted without it. A value “on a cluster” is a hybrid's on the slab, corrected to the named method on a cluster that is cut from it, and so isn't independent of that hybrid's."}, {"for": ["In"], "about": "Plane-wave PAW DFT on slabs in VASP 6.6.1, with no zero-point terms. A learned potential proposed the structures, r²SCAN+rVV10 converged them, and any other method is a single point on those. This sort of step hasn't been checked against measurements. Where 17 of our saddles' energies from the gas were set against experiments, mostly for small molecules on silicon and metals, r²SCAN+rVV10 was off by 0.38 eV on average (70% of their mean size), and too low in 16. On the same structures the error was 0.30 eV (55%) in rev-vdW-DF2, 0.28 eV (51%) in RPBE. These checks, and any counts of repeated searches, are from calculations in our DFT code, another code. On our DFT code's structures for 81 cases, VASP's barriers and energies differed from that code's by a mean 0.016 eV in r²SCAN+rVV10 (1.4% of their mean size), by 0.009 eV or less in HSE06-D3(BJ) and RPBE (under 1%), and by 0.031 eV in rev-vdW-DF2 (3%). In the 38 quickest of 64 cases that were repeated whole, r²SCAN+rVV10's values differed by a median 0.013 eV (1%). But three of those searches ended with another path or site, and had values up to fourfold, or 1.5 eV, apart. RPBE has no dispersion term, so can put a state that dispersion binds, as it does a large adsorbed molecule, far too high. The methods' agreement is therefore also counted without it."}], "members": [{"member": "Ga", "r²SCAN+rVV10": 2.02, "CCSD(T) on a cluster": 2.11, "HSE06-D3(BJ)": 2.31, "rev-vdW-DF2": 1.89, "RPBE": 2.17, "ωB97M-V on a cluster": 2.19}, {"member": "In", "r²SCAN+rVV10": 2.02, "HSE06-D3(BJ)": 2.3, "rev-vdW-DF2": 1.89, "RPBE": 2.15}], "agreement": {"margin": 0.03, "all methods but CCSD(T) on a cluster and RPBE and ωB97M-V on a cluster": {"on_each_member's_sign": {"agree": 2, "disagree": 0}, "on_each_pair's_order": {"agree": 0, "disagree": 0, "too_close_to_tell": 1}}, "all methods": {"on_each_member's_sign": {"agree": 2, "disagree": 0}, "on_each_pair's_order": {"agree": 0, "disagree": 0, "too_close_to_tell": 1}}, "HSE06-D3(BJ) against r²SCAN+rVV10": {"on_each_member's_sign": {"agree": 2, "disagree": 0}, "on_each_pair's_order": {"agree": 0, "disagree": 0, "too_close_to_tell": 1}, "mean_difference": 0.285, "mean_absolute_difference_as_percent_of_the_mean_size": 14.1, "mean_absolute_difference_in_changes_between_members_as_percent_of_their_mean_size": null}, "rev-vdW-DF2 against r²SCAN+rVV10": {"on_each_member's_sign": {"agree": 2, "disagree": 0}, "on_each_pair's_order": {"agree": 0, "disagree": 0, "too_close_to_tell": 1}, "mean_difference": -0.13, "mean_absolute_difference_as_percent_of_the_mean_size": 6.4, "mean_absolute_difference_in_changes_between_members_as_percent_of_their_mean_size": null}, "RPBE against r²SCAN+rVV10": {"on_each_member's_sign": {"agree": 2, "disagree": 0}, "on_each_pair's_order": {"agree": 0, "disagree": 0, "too_close_to_tell": 1}, "mean_difference": 0.14, "mean_absolute_difference_as_percent_of_the_mean_size": 6.9, "mean_absolute_difference_in_changes_between_members_as_percent_of_their_mean_size": null}}}, {"quantity": "the saddle's energy from the gas, in eV", "methods_and_checks": [{"for": ["Ga"], "about": "Plane-wave PAW DFT on slabs in VASP 6.6.1, with no zero-point terms. A learned potential proposed the structures, r²SCAN+rVV10 converged them, and any other method is a single point on those. This sort of step hasn't been checked against measurements. Where 17 of our saddles' energies from the gas were set against experiments, mostly for small molecules on silicon and metals, r²SCAN+rVV10 was off by 0.38 eV on average (70% of their mean size), and too low in 16. On the same structures the error was 0.30 eV (55%) in rev-vdW-DF2, 0.28 eV (51%) in RPBE. These checks, and any counts of repeated searches, are from calculations in our DFT code, another code. On our DFT code's structures for 81 cases, VASP's barriers and energies differed from that code's by a mean 0.016 eV in r²SCAN+rVV10 (1.4% of their mean size), by 0.009 eV or less in HSE06-D3(BJ) and RPBE (under 1%), and by 0.031 eV in rev-vdW-DF2 (3%). In the 38 quickest of 64 cases that were repeated whole, r²SCAN+rVV10's values differed by a median 0.013 eV (1%). But three of those searches ended with another path or site, and had values up to fourfold, or 1.5 eV, apart. RPBE has no dispersion term, so can put a state that dispersion binds, as it does a large adsorbed molecule, far too high. The methods' agreement is therefore also counted without it. A value “on a cluster” is a hybrid's on the slab, corrected to the named method on a cluster that is cut from it, and so isn't independent of that hybrid's."}, {"for": ["In"], "about": "Plane-wave PAW DFT on slabs in VASP 6.6.1, with no zero-point terms. A learned potential proposed the structures, r²SCAN+rVV10 converged them, and any other method is a single point on those. This sort of step hasn't been checked against measurements. Where 17 of our saddles' energies from the gas were set against experiments, mostly for small molecules on silicon and metals, r²SCAN+rVV10 was off by 0.38 eV on average (70% of their mean size), and too low in 16. On the same structures the error was 0.30 eV (55%) in rev-vdW-DF2, 0.28 eV (51%) in RPBE. These checks, and any counts of repeated searches, are from calculations in our DFT code, another code. On our DFT code's structures for 81 cases, VASP's barriers and energies differed from that code's by a mean 0.016 eV in r²SCAN+rVV10 (1.4% of their mean size), by 0.009 eV or less in HSE06-D3(BJ) and RPBE (under 1%), and by 0.031 eV in rev-vdW-DF2 (3%). In the 38 quickest of 64 cases that were repeated whole, r²SCAN+rVV10's values differed by a median 0.013 eV (1%). But three of those searches ended with another path or site, and had values up to fourfold, or 1.5 eV, apart. RPBE has no dispersion term, so can put a state that dispersion binds, as it does a large adsorbed molecule, far too high. The methods' agreement is therefore also counted without it."}], "members": [{"member": "Ga", "r²SCAN+rVV10": 1.74, "CCSD(T) on a cluster": 1.85, "HSE06-D3(BJ)": 2.06, "rev-vdW-DF2": 1.65, "RPBE": 2.17, "ωB97M-V on a cluster": 1.93}, {"member": "In", "r²SCAN+rVV10": 1.73, "HSE06-D3(BJ)": 2.06, "rev-vdW-DF2": 1.68, "RPBE": 2.15}], "agreement": {"margin": 0.03, "all methods but CCSD(T) on a cluster and RPBE and ωB97M-V on a cluster": {"on_each_member's_sign": {"agree": 2, "disagree": 0}, "on_each_pair's_order": {"agree": 0, "disagree": 0, "too_close_to_tell": 1}}, "all methods": {"on_each_member's_sign": {"agree": 2, "disagree": 0}, "on_each_pair's_order": {"agree": 0, "disagree": 0, "too_close_to_tell": 1}}, "HSE06-D3(BJ) against r²SCAN+rVV10": {"on_each_member's_sign": {"agree": 2, "disagree": 0}, "on_each_pair's_order": {"agree": 0, "disagree": 0, "too_close_to_tell": 1}, "mean_difference": 0.325, "mean_absolute_difference_as_percent_of_the_mean_size": 18.7, "mean_absolute_difference_in_changes_between_members_as_percent_of_their_mean_size": null}, "rev-vdW-DF2 against r²SCAN+rVV10": {"on_each_member's_sign": {"agree": 2, "disagree": 0}, "on_each_pair's_order": {"agree": 0, "disagree": 0, "too_close_to_tell": 1}, "mean_difference": -0.07, "mean_absolute_difference_as_percent_of_the_mean_size": 4.0, "mean_absolute_difference_in_changes_between_members_as_percent_of_their_mean_size": null}, "RPBE against r²SCAN+rVV10": {"on_each_member's_sign": {"agree": 2, "disagree": 0}, "on_each_pair's_order": {"agree": 0, "disagree": 0, "too_close_to_tell": 1}, "mean_difference": 0.425, "mean_absolute_difference_as_percent_of_the_mean_size": 24.5, "mean_absolute_difference_in_changes_between_members_as_percent_of_their_mean_size": null}}}, {"quantity": "the adsorption energy, in eV", "methods_and_checks": [{"for": ["Ga"], "about": "Plane-wave PAW DFT on slabs in VASP 6.6.1, with no zero-point terms. A learned potential proposed the structures, r²SCAN+rVV10 converged them, and any other method is a single point on those. This sort of step hasn't been checked against measurements. Where 17 of our saddles' energies from the gas were set against experiments, mostly for small molecules on silicon and metals, r²SCAN+rVV10 was off by 0.38 eV on average (70% of their mean size), and too low in 16. On the same structures the error was 0.30 eV (55%) in rev-vdW-DF2, 0.28 eV (51%) in RPBE. These checks, and any counts of repeated searches, are from calculations in our DFT code, another code. On our DFT code's structures for 81 cases, VASP's barriers and energies differed from that code's by a mean 0.016 eV in r²SCAN+rVV10 (1.4% of their mean size), by 0.009 eV or less in HSE06-D3(BJ) and RPBE (under 1%), and by 0.031 eV in rev-vdW-DF2 (3%). In the 38 quickest of 64 cases that were repeated whole, r²SCAN+rVV10's values differed by a median 0.013 eV (1%). But three of those searches ended with another path or site, and had values up to fourfold, or 1.5 eV, apart. RPBE has no dispersion term, so can put a state that dispersion binds, as it does a large adsorbed molecule, far too high. The methods' agreement is therefore also counted without it. A value “on a cluster” is a hybrid's on the slab, corrected to the named method on a cluster that is cut from it, and so isn't independent of that hybrid's."}, {"for": ["In"], "about": "Plane-wave PAW DFT on slabs in VASP 6.6.1, with no zero-point terms. A learned potential proposed the structures, r²SCAN+rVV10 converged them, and any other method is a single point on those. This sort of step hasn't been checked against measurements. Where 17 of our saddles' energies from the gas were set against experiments, mostly for small molecules on silicon and metals, r²SCAN+rVV10 was off by 0.38 eV on average (70% of their mean size), and too low in 16. On the same structures the error was 0.30 eV (55%) in rev-vdW-DF2, 0.28 eV (51%) in RPBE. These checks, and any counts of repeated searches, are from calculations in our DFT code, another code. On our DFT code's structures for 81 cases, VASP's barriers and energies differed from that code's by a mean 0.016 eV in r²SCAN+rVV10 (1.4% of their mean size), by 0.009 eV or less in HSE06-D3(BJ) and RPBE (under 1%), and by 0.031 eV in rev-vdW-DF2 (3%). In the 38 quickest of 64 cases that were repeated whole, r²SCAN+rVV10's values differed by a median 0.013 eV (1%). But three of those searches ended with another path or site, and had values up to fourfold, or 1.5 eV, apart. RPBE has no dispersion term, so can put a state that dispersion binds, as it does a large adsorbed molecule, far too high. The methods' agreement is therefore also counted without it."}], "members": [{"member": "Ga", "r²SCAN+rVV10": -0.29, "CCSD(T) on a cluster": -0.26, "HSE06-D3(BJ)": -0.26, "rev-vdW-DF2": -0.23, "RPBE": 0.1, "ωB97M-V on a cluster": -0.26}, {"member": "In", "r²SCAN+rVV10": -0.29, "HSE06-D3(BJ)": -0.24, "rev-vdW-DF2": -0.21, "RPBE": 0.15}], "agreement": {"margin": 0.03, "all methods but CCSD(T) on a cluster and RPBE and ωB97M-V on a cluster": {"on_each_member's_sign": {"agree": 2, "disagree": 0}, "on_each_pair's_order": {"agree": 0, "disagree": 0, "too_close_to_tell": 1}}, "all methods": {"on_each_member's_sign": {"agree": 0, "disagree": 2}, "on_each_pair's_order": {"agree": 0, "disagree": 0, "too_close_to_tell": 1}}, "HSE06-D3(BJ) against r²SCAN+rVV10": {"on_each_member's_sign": {"agree": 2, "disagree": 0}, "on_each_pair's_order": {"agree": 0, "disagree": 0, "too_close_to_tell": 1}, "mean_difference": 0.04, "mean_absolute_difference_as_percent_of_the_mean_size": 13.8, "mean_absolute_difference_in_changes_between_members_as_percent_of_their_mean_size": null}, "rev-vdW-DF2 against r²SCAN+rVV10": {"on_each_member's_sign": {"agree": 2, "disagree": 0}, "on_each_pair's_order": {"agree": 0, "disagree": 0, "too_close_to_tell": 1}, "mean_difference": 0.07, "mean_absolute_difference_as_percent_of_the_mean_size": 24.1, "mean_absolute_difference_in_changes_between_members_as_percent_of_their_mean_size": null}, "RPBE against r²SCAN+rVV10": {"on_each_member's_sign": {"agree": 0, "disagree": 2}, "on_each_pair's_order": {"agree": 0, "disagree": 0, "too_close_to_tell": 1}, "mean_difference": 0.415, "mean_absolute_difference_as_percent_of_the_mean_size": 143.1, "mean_absolute_difference_in_changes_between_members_as_percent_of_their_mean_size": null}}}, {"quantity": "the reaction energy, in eV", "methods_and_checks": [{"for": ["Ga"], "about": "Plane-wave PAW DFT on slabs in VASP 6.6.1, with no zero-point terms. A learned potential proposed the structures, r²SCAN+rVV10 converged them, and any other method is a single point on those. This sort of step hasn't been checked against measurements. Where 17 of our saddles' energies from the gas were set against experiments, mostly for small molecules on silicon and metals, r²SCAN+rVV10 was off by 0.38 eV on average (70% of their mean size), and too low in 16. On the same structures the error was 0.30 eV (55%) in rev-vdW-DF2, 0.28 eV (51%) in RPBE. These checks, and any counts of repeated searches, are from calculations in our DFT code, another code. On our DFT code's structures for 81 cases, VASP's barriers and energies differed from that code's by a mean 0.016 eV in r²SCAN+rVV10 (1.4% of their mean size), by 0.009 eV or less in HSE06-D3(BJ) and RPBE (under 1%), and by 0.031 eV in rev-vdW-DF2 (3%). In the 38 quickest of 64 cases that were repeated whole, r²SCAN+rVV10's values differed by a median 0.013 eV (1%). But three of those searches ended with another path or site, and had values up to fourfold, or 1.5 eV, apart. RPBE has no dispersion term, so can put a state that dispersion binds, as it does a large adsorbed molecule, far too high. The methods' agreement is therefore also counted without it. A value “on a cluster” is a hybrid's on the slab, corrected to the named method on a cluster that is cut from it, and so isn't independent of that hybrid's."}, {"for": ["In"], "about": "Plane-wave PAW DFT on slabs in VASP 6.6.1, with no zero-point terms. A learned potential proposed the structures, r²SCAN+rVV10 converged them, and any other method is a single point on those. This sort of step hasn't been checked against measurements. Where 17 of our saddles' energies from the gas were set against experiments, mostly for small molecules on silicon and metals, r²SCAN+rVV10 was off by 0.38 eV on average (70% of their mean size), and too low in 16. On the same structures the error was 0.30 eV (55%) in rev-vdW-DF2, 0.28 eV (51%) in RPBE. These checks, and any counts of repeated searches, are from calculations in our DFT code, another code. On our DFT code's structures for 81 cases, VASP's barriers and energies differed from that code's by a mean 0.016 eV in r²SCAN+rVV10 (1.4% of their mean size), by 0.009 eV or less in HSE06-D3(BJ) and RPBE (under 1%), and by 0.031 eV in rev-vdW-DF2 (3%). In the 38 quickest of 64 cases that were repeated whole, r²SCAN+rVV10's values differed by a median 0.013 eV (1%). But three of those searches ended with another path or site, and had values up to fourfold, or 1.5 eV, apart. RPBE has no dispersion term, so can put a state that dispersion binds, as it does a large adsorbed molecule, far too high. The methods' agreement is therefore also counted without it."}], "members": [{"member": "Ga", "r²SCAN+rVV10": -2.8, "CCSD(T) on a cluster": -3.43, "HSE06-D3(BJ)": -2.91, "rev-vdW-DF2": -2.66, "RPBE": -2.48, "ωB97M-V on a cluster": -3.39}, {"member": "In", "r²SCAN+rVV10": -2.61, "HSE06-D3(BJ)": -2.71, "rev-vdW-DF2": -2.45, "RPBE": -2.3}], "agreement": {"margin": 0.03, "all methods but CCSD(T) on a cluster and RPBE and ωB97M-V on a cluster": {"on_each_member's_sign": {"agree": 2, "disagree": 0}, "on_each_pair's_order": {"agree": 1, "disagree": 0}}, "all methods": {"on_each_member's_sign": {"agree": 2, "disagree": 0}, "on_each_pair's_order": {"agree": 1, "disagree": 0}}, "HSE06-D3(BJ) against r²SCAN+rVV10": {"on_each_member's_sign": {"agree": 2, "disagree": 0}, "on_each_pair's_order": {"agree": 1, "disagree": 0}, "mean_difference": -0.105, "mean_absolute_difference_as_percent_of_the_mean_size": 3.9, "mean_absolute_difference_in_changes_between_members_as_percent_of_their_mean_size": 5.3}, "rev-vdW-DF2 against r²SCAN+rVV10": {"on_each_member's_sign": {"agree": 2, "disagree": 0}, "on_each_pair's_order": {"agree": 1, "disagree": 0}, "mean_difference": 0.15, "mean_absolute_difference_as_percent_of_the_mean_size": 5.5, "mean_absolute_difference_in_changes_between_members_as_percent_of_their_mean_size": 10.5}, "RPBE against r²SCAN+rVV10": {"on_each_member's_sign": {"agree": 2, "disagree": 0}, "on_each_pair's_order": {"agree": 1, "disagree": 0}, "mean_difference": 0.315, "mean_absolute_difference_as_percent_of_the_mean_size": 11.6, "mean_absolute_difference_in_changes_between_members_as_percent_of_their_mean_size": 5.3}}}]}